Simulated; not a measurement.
{"material": "VH₂ on β-Ga₂O₃(100)", "family": "contacts to zinc oxide and gallium oxide", "design": {"semiconductor": "beta-Ga2O3", "face": "(100)", "contact": "VH2"}, "name": "VH₂ on β-Ga₂O₃(100)", "semiconductor": "beta-Ga2O3", "semiconductor_face": "(100)", "contact": "VH2", "contact_structure": "relaxed from COD 1538936", "contact_space_group": "Fm-3m", "spin": "none, so any magnetic order is left out", "terminating_element": null, "segregated_element": null, "method": "Periodic cells of alternating semiconductor and contact, each with two interfaces and its own orientation of the contact, which takes the strain. The learned potential PET-MAD chose each cell's endings and arrangement. The DFT code then relaxed all but the semiconductor's middle in r²SCAN (PAW, 480 eV). A barrier joins r²SCAN's Fermi level to the bulk's HSE06 band edges through the electrostatic potential in that middle. It and the interface energy are means of the cell's two interfaces. The interface energy is against the bulk semiconductor and the strained contact, whose strain energy is the learned potential's, at the chemical potentials given, which are in the middle of any range that is left free, and against the pure element for any added atoms. That with no reservoir has each cell at the potentials that favour it least, of those that the two crystals allow. A relaxation has settled once its forces are under 0.12 eV/Å and the next step promises under 0.03 eV, or once they are under 0.35 eV/Å and two steps have gained under 0.03 eV.", "check_against_measurements": {"summary": "This method failed its comparison with measurements on such contacts. Against published electron barriers of 28 contacts on ZnO and β-Ga₂O₃, it was 0.57 eV off (root mean square), and 0.28 eV too low on average. The difference between two contacts was 0.75 eV off, which is worse than the 0.25 eV of predicting none, as it makes barriers vary with the metal far more than measured ones do. Compounds and interface energies are unchecked. That comparison came before the search was made to favour stoichiometric faces, and a rerun of most of its cases was still worse than predicting none. The calculated gaps of ZnO and β-Ga₂O₃ are only 2.50 and 4.19 eV, against a measured 3.35 (as quoted in Allen's thesis, University of Canterbury, 2008) and 4.88 (as quoted by Mock et al., Physical Review B 96, 245205, 2017), so hole barriers are probably too low. So these values are this method's, and aren't known to be a real contact's.", "properties": {}}, "notes": ["with one cell, the barrier is that of the arrangement found, and another search could give a different one", "every interface is clean and at 0 K; the search lets the outer 3 to 4 Å of each crystal mix, which for a reactive metal can take up most or all of the contact, as that may be only 11 Å thick", "the search is short and can miss the lowest arrangement, and the barriers have no image lowering or band bending", "the k-mesh is shifted to leave out the zone's centre, so states at a band's very edge aren't sampled; a negative barrier means that the Fermi level lies in the band, and its size is rough", "in choosing the cells, any more or less O than a stoichiometric face has was priced at whichever end of the semiconductor's range of chemical potentials favours it least"], "caution": "Some of these results are doubtful; see the notes after them.", "electron_barrier_eV": 0.28, "hole_barrier_eV": 3.91, "hse06_band_gap_eV": 4.19, "interface_energy_J_per_m2": 1.26, "interface_energy_with_no_reservoir_J_per_m2": 1.7, "values_are": "means over the cells", "cells_without_a_result": 0, "barrier_standard_error_eV": 0.38, "barrier_standard_error_is": "from the difference between a cell's two interfaces", "chemical_potentials_against_the_elements_eV": {"Ga": -2.61, "O": -1.74, "V": -0.35, "H": -0.18}, "cells": [{"contact_face": "(100)", "contact_strains_percent": [2.6, -1.9], "area_angstrom2": 35.3, "formula": "H47Ga34O52V24", "electron_barrier_eV": 0.28, "hole_barrier_eV": 3.91, "interface_energy_J_per_m2": 1.26, "rough_electron_barriers_at_the_semiconductors_upper_and_lower_faces_from_the_field_in_its_middle_eV": [-0.11, 0.66], "k_mesh": [6, 4, 1], "largest_force_eV_per_angstrom": 0.049, "relaxation_settled": true, "thickest_mixed_layer_angstrom": 0.0, "contact_atoms": 71, "contact_atoms_over_3.6_angstrom_from_the_semiconductors": 48, "structure_from_the_learned_potential": {"lattice_angstrom": [[0.0, 5.808, 0.0], [-6.077, 0.0, 0.0], [-2.997, 1.531, 38.96]], "species": ["H", "H", "H", "H", "H", "H", "H", "H", "V", "V", "V", "V", "H", "H", "H", "H", "H", "H", "H", "V", "V", "Ga", "Ga", "O", "O", "O", "O", "O", "O", "O", "O", "Ga", "Ga", "Ga", "Ga", "O", "O", "O", "O", "Ga", "Ga", "Ga", "Ga", "O", "O", "O", "O", "O", "O", "O", "O", "Ga", "Ga", "Ga", "Ga", "O", "O", "O", "O", "Ga", "Ga", "Ga", "Ga", "O", "O", "O", "O", "O", "O", "O", "O", "Ga", "Ga", "Ga", "Ga", "O", "O", "O", "O", "Ga", "Ga", "Ga", "Ga", "O", "O", "O", "O", "O", "O", "O", "O", "Ga", "Ga", "Ga", "Ga", "O", "O", "O", "O", "Ga", "Ga", "Ga", "Ga", "O", "O", "O", "O", "H", "H", "H", "H", "V", "V", "H", "H", "H", "H", "V", "V", "V", "V", "H", "H", "H", "H", "H", "H", "H", "H", "V", "V", "V", "V", "H", "H", "H", "H", "H", "H", "H", "H", "V", "V", "V", "V", "H", "H", "H", "H", "H", "H", "H", "H", "V", "V", "V", "V"], "cartesian_positions_angstrom": [[-1.516, 4.362, -17.145], [-4.553, 4.367, -17.125], [-1.517, 1.47, -17.133], [-3.049, 0.019, -17.097], [-6.058, 0.019, -17.098], [-4.556, 1.473, -17.084], [-6.061, 2.914, -17.08], [-3.048, 2.915, -17.08], [-1.516, 0.0, -16.094], [-1.518, 2.926, -16.07], [-4.557, -0.013, -16.043], [-4.557, 2.952, -16.018], [-0.046, -0.029, -15.178], [-2.987, -0.029, -15.18], [-0.048, 2.964, -15.128], [-2.988, 2.96, -15.127], [-1.521, 1.462, -14.962], [-4.562, 1.465, -14.886], [-4.557, 4.38, -14.872], [-2.709, 4.413, -13.991], [-0.322, 4.412, -13.986], [-4.557, 1.402, -13.012], [-1.52, 1.438, -12.95], [-0.04, 0.158, -12.983], [-2.998, 0.158, -12.986], [-0.036, 2.806, -12.88], [-2.998, 2.808, -12.881], [-4.557, 1.602, -11.07], [-1.519, 1.62, -11.006], [-1.519, 4.25, -10.92], [-4.558, 4.234, -10.914], [-3.039, 3.056, -10.825], [-0.0, 3.054, -10.823], [-4.555, 0.035, -10.017], [-1.517, 0.036, -9.992], [-3.043, 0.085, -8.995], [-6.067, 0.085, -8.995], [-3.041, 2.876, -8.916], [-6.075, 2.875, -8.916], [-1.52, 2.921, -7.858], [-4.558, 2.924, -7.854], [-3.04, 5.75, -7.036], [-6.075, 5.749, -7.036], [-1.519, 4.543, -7.019], [-4.556, 4.54, -7.006], [-1.518, 1.342, -6.888], [-4.557, 1.343, -6.885], [-3.037, 0.15, -5.062], [-0.0, 0.15, -5.062], [-3.038, 2.77, -4.931], [0.0, 2.77, -4.931], [-1.519, 1.561, -4.864], [-4.557, 1.561, -4.864], [-3.038, 4.38, -4.054], [0.0, 4.38, -4.054], [-1.519, 4.423, -3.02], [-4.557, 4.423, -3.02], [-1.519, 1.426, -2.931], [-4.557, 1.426, -2.931], [0.0, 1.469, -1.897], [-3.038, 1.469, -1.897], [-1.519, 4.288, -1.087], [-4.557, 4.288, -1.087], [0.0, 3.079, -1.02], [-3.038, 3.079, -1.02], [0.0, 5.69, -0.913], [-3.038, 5.69, -0.913], [-1.519, 4.504, 0.913], [-4.557, 4.504, 0.913], [-1.519, 1.308, 1.02], [-4.557, 1.308, 1.02], [0.0, 0.099, 1.087], [-3.038, 0.099, 1.087], [-1.519, 2.918, 1.897], [-4.557, 2.918, 1.897], [0.0, 2.961, 2.931], [-3.038, 2.961, 2.931], [0.0, 5.772, 3.02], [-3.038, 5.772, 3.02], [-4.557, 0.006, 4.054], [-1.519, 0.006, 4.054], [0.0, 2.826, 4.864], [-3.038, 2.826, 4.864], [-4.557, 1.616, 4.931], [-1.519, 1.616, 4.931], [-4.558, 4.236, 5.081], [-1.518, 4.236, 5.082], [-6.075, 3.044, 6.914], [-3.04, 3.046, 6.914], [-3.04, 5.644, 7.026], [-0.001, 5.636, 7.052], [-1.523, 4.438, 7.044], [-4.556, 4.438, 7.044], [-3.043, 1.456, 7.85], [-6.074, 1.459, 7.854], [-1.523, 1.486, 8.912], [-4.557, 1.48, 8.923], [-1.526, 4.317, 9.037], [-4.547, 4.33, 9.039], [-6.075, 4.442, 10.02], [-3.036, 4.262, 10.058], [-1.519, 1.462, 10.801], [-4.557, 1.439, 10.822], [-0.017, 0.245, 10.931], [-3.046, 2.652, 10.984], [-3.019, 0.062, 11.074], [-6.06, 2.855, 11.08], [-1.242, 1.764, 12.834], [-4.696, 1.004, 12.855], [-4.421, 4.56, 12.858], [-1.926, 4.121, 12.95], [-0.031, 3.032, 13.103], [-3.087, 5.764, 13.136], [-4.418, 2.954, 13.596], [-1.381, 0.1, 13.618], [-2.972, 1.645, 13.647], [-6.062, 4.652, 13.714], [-4.514, 1.518, 14.535], [-1.437, 1.58, 14.55], [-4.512, 4.448, 14.576], [-1.499, 4.455, 14.58], [-6.019, 1.525, 15.567], [-3.007, 4.419, 15.581], [-2.994, 1.554, 15.628], [-4.538, 0.087, 15.64], [-6.042, 4.46, 15.661], [-1.493, 3.0, 15.646], [-4.503, 2.971, 15.682], [-1.459, 0.109, 15.687], [-6.044, 2.983, 16.673], [-2.99, 2.996, 16.637], [-6.023, 0.107, 16.642], [-3.007, 0.086, 16.667], [-1.481, 2.993, 17.679], [-4.514, 2.993, 17.678], [-1.477, 0.09, 17.674], [-4.516, 0.091, 17.683], [-6.034, 4.448, 17.725], [-2.996, 4.442, 17.727], [-6.034, 1.54, 17.736], [-2.997, 1.54, 17.726], [-4.516, 1.547, 18.745], [-1.478, 1.545, 18.739], [-4.513, 4.448, 18.742], [-1.477, 4.446, 18.735], [-6.035, 1.547, 19.769], [-2.996, 1.546, 19.767], [-6.033, 4.449, 19.764], [-2.995, 4.449, 19.765], [-4.513, 2.996, 19.821], [-1.475, 2.995, 19.814], [-4.513, 0.09, 19.815], [-1.474, 0.09, 19.81], [-2.99, 0.092, 20.841], [-6.037, 0.093, 20.84], [-2.979, 3.002, 20.838], [-6.05, 3.002, 20.841]]}, "structure_relaxed_in_r2scan": {"lattice_angstrom": [[0.0, 5.808, 0.0], [-6.077, 0.0, 0.0], [-3.003, 1.542, 38.932]], "species": ["H", "H", "H", "H", "H", "H", "H", "H", "V", "V", "V", "V", "H", "H", "H", "H", "H", "H", "H", "V", "V", "Ga", "Ga", "O", "O", "O", "O", "O", "O", "O", "O", "Ga", "Ga", "Ga", "Ga", "O", "O", "O", "O", "Ga", "Ga", "Ga", "Ga", "O", "O", "O", "O", "O", "O", "O", "O", "Ga", "Ga", "Ga", "Ga", "O", "O", "O", "O", "Ga", "Ga", "Ga", "Ga", "O", "O", "O", "O", "O", "O", "O", "O", "Ga", "Ga", "Ga", "Ga", "O", "O", "O", "O", "Ga", "Ga", "Ga", "Ga", "O", "O", "O", "O", "O", "O", "O", "O", "Ga", "Ga", "Ga", "Ga", "O", "O", "O", "O", "Ga", "Ga", "Ga", "Ga", "O", "O", "O", "O", "H", "H", "H", "H", "V", "V", "H", "H", "H", "H", "V", "V", "V", "V", "H", "H", "H", "H", "H", "H", "H", "H", "V", "V", "V", "V", "H", "H", "H", "H", "H", "H", "H", "H", "V", "V", "V", "V", "H", "H", "H", "H", "H", "H", "H", "H", "V", "V", "V", "V"], "cartesian_positions_angstrom": [[-1.519, 4.343, -17.192], [-4.565, 4.344, -17.188], [-1.526, 1.458, -17.154], [-3.062, 0.001, -17.118], [-6.059, -0.004, -17.121], [-4.559, 1.458, -17.082], [-6.059, 2.9, -17.098], [-3.059, 2.896, -17.099], [-1.521, -0.042, -16.146], [-1.52, 2.937, -16.111], [-4.563, -0.106, -16.072], [-4.557, 3.006, -16.037], [-0.064, -0.128, -15.194], [-2.98, -0.118, -15.195], [-0.065, 3.052, -15.14], [-2.975, 3.043, -15.138], [-1.52, 1.458, -14.975], [-4.557, 1.472, -14.802], [-4.56, 4.366, -14.796], [-2.686, 4.409, -13.952], [-0.353, 4.408, -13.949], [-4.557, 1.394, -13.021], [-1.519, 1.439, -12.963], [-0.043, 0.164, -12.948], [-2.995, 0.164, -12.948], [-0.038, 2.812, -12.832], [-2.999, 2.813, -12.832], [-4.558, 1.606, -11.031], [-1.519, 1.627, -10.962], [-1.519, 4.241, -10.86], [-4.558, 4.224, -10.86], [-3.038, 3.038, -10.832], [-0.001, 3.037, -10.832], [-4.558, 0.037, -10.011], [-1.519, 0.042, -9.988], [-3.046, 0.081, -8.964], [-6.069, 0.081, -8.964], [-3.042, 2.884, -8.886], [-6.073, 2.884, -8.886], [-1.519, 2.927, -7.86], [-4.557, 2.93, -7.853], [-3.04, 5.747, -7.038], [-6.075, 5.747, -7.038], [-1.519, 4.537, -6.971], [-4.558, 4.536, -6.959], [-1.52, 1.343, -6.861], [-4.558, 1.344, -6.857], [-3.037, 0.161, -5.03], [-0.001, 0.161, -5.03], [-3.038, 2.77, -4.931], [0.0, 2.77, -4.931], [-1.519, 1.561, -4.864], [-4.557, 1.561, -4.864], [-3.038, 4.38, -4.054], [0.0, 4.38, -4.054], [-1.519, 4.423, -3.02], [-4.557, 4.423, -3.02], [-1.519, 1.426, -2.931], [-4.557, 1.426, -2.931], [0.0, 1.469, -1.897], [-3.038, 1.469, -1.897], [-1.519, 4.288, -1.087], [-4.557, 4.288, -1.087], [0.0, 3.079, -1.02], [-3.038, 3.079, -1.02], [0.0, 5.69, -0.913], [-3.038, 5.69, -0.913], [-1.519, 4.504, 0.913], [-4.557, 4.504, 0.913], [-1.519, 1.308, 1.02], [-4.557, 1.308, 1.02], [0.0, 0.099, 1.087], [-3.038, 0.099, 1.087], [-1.519, 2.918, 1.897], [-4.557, 2.918, 1.897], [0.0, 2.961, 2.931], [-3.038, 2.961, 2.931], [0.0, 5.772, 3.02], [-3.038, 5.772, 3.02], [-4.557, 0.006, 4.054], [-1.519, 0.006, 4.054], [0.0, 2.826, 4.864], [-3.038, 2.826, 4.864], [-4.557, 1.616, 4.931], [-1.519, 1.616, 4.931], [-4.555, 4.227, 5.045], [-1.516, 4.227, 5.046], [-6.072, 3.046, 6.883], [-3.039, 3.049, 6.88], [-3.034, 5.661, 6.974], [0.004, 5.65, 6.993], [-1.52, 4.448, 7.04], [-4.549, 4.448, 7.04], [-3.04, 1.459, 7.859], [-6.069, 1.458, 7.861], [-1.518, 1.492, 8.887], [-4.554, 1.483, 8.904], [-1.521, 4.322, 8.988], [-4.537, 4.34, 8.991], [-6.068, 4.439, 9.988], [-3.029, 4.269, 10.036], [-1.507, 1.471, 10.822], [-4.552, 1.436, 10.857], [-0.012, 0.25, 10.858], [-3.043, 2.648, 10.918], [-2.998, 0.065, 11.018], [-6.058, 2.873, 11.03], [-1.251, 1.719, 12.726], [-4.646, 1.025, 12.735], [-4.497, 4.548, 12.77], [-1.962, 4.074, 12.901], [-0.094, 3.097, 13.083], [-3.115, 5.702, 13.105], [-4.417, 2.934, 13.484], [-1.377, 0.094, 13.528], [-2.991, 1.667, 13.547], [-6.107, 4.778, 13.615], [-4.502, 1.512, 14.467], [-1.474, 1.578, 14.485], [-4.576, 4.409, 14.489], [-1.517, 4.473, 14.524], [-6.035, 1.501, 15.45], [-3.046, 4.398, 15.487], [-3.015, 1.56, 15.522], [-4.567, 0.076, 15.545], [-6.062, 4.469, 15.567], [-1.526, 2.992, 15.561], [-4.504, 2.959, 15.586], [-1.465, 0.124, 15.601], [-6.057, 2.962, 16.536], [-3.006, 2.986, 16.556], [-6.041, 0.11, 16.555], [-3.024, 0.075, 16.535], [-1.487, 2.986, 17.6], [-4.538, 2.983, 17.594], [-1.5, 0.087, 17.6], [-4.526, 0.085, 17.602], [-6.051, 4.431, 17.64], [-3.01, 4.443, 17.647], [-6.048, 1.547, 17.659], [-3.009, 1.522, 17.647], [-4.527, 1.543, 18.694], [-1.492, 1.538, 18.693], [-4.53, 4.433, 18.686], [-1.491, 4.437, 18.691], [-6.049, 1.539, 19.711], [-3.008, 1.549, 19.712], [-6.047, 4.44, 19.71], [-3.01, 4.432, 19.708], [-4.525, 2.991, 19.769], [-1.491, 2.99, 19.767], [-4.529, 0.082, 19.745], [-1.485, 0.084, 19.749], [-3.003, 0.083, 20.761], [-6.049, 0.086, 20.78], [-2.995, 2.993, 20.792], [-6.059, 2.991, 20.777]]}}], "notes_on_the_results": {"notes": ["at electron barriers under 0.31 eV the Fermi level is inside r²SCAN's own conduction band, whose electrons may hold the barrier up", "the search could add or remove atoms at the chemical potentials given, as if from a reservoir, and the interface energy includes what that gained; had the two crystals been their only source, with pure elements left over, the same cells would give 1.70 J/m², or less if those elements reacted in turn", "the valence edge is the highest level on the k-mesh, without spin–orbit coupling, so the gap and the hole barrier may be a little over this method's converged values"]}, "run_times": ["structure search with the learned potential PET-MAD (157 atoms): 1,574 s on 16 vCPUs (AMD EPYC).", "r²SCAN relaxation (157 atoms): 320 s on 16 vCPUs (Intel Xeon).", "r²SCAN single point (157 atoms): 756 s on 16 vCPUs (Intel Xeon)."]}